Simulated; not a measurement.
{"formula": "VAu4", "space_group": "I4/m", "property": "orbital make-up of the electronic states", "method": {"name": "r²SCAN, with Löwdin's projections of the states", "program": "our DFT code", "known_error": "In our tests on 61 crystals, our DFT code and VASP agreed within 0.05 eV on a centre and 1 point on a share nine times in ten, but another choice of orbitals often changes a share by 10 to 60% of itself, and typically moves a centre by 0.1 eV, or by 0.3 for an early metal's d and 0.7 for a metal's p."}, "notes": ["Our DFT code projects the states on free atoms' orbitals, made orthogonal by Löwdin's method, and our own script averages over energy, so counts and shares are approximate.", "A shell's centre is the mean energy of the middle 80% of its filled states, over all its element's atoms, and its marks are the means around their 10% and 90% points. Its count includes its share of the bonds, so a formally empty shell has one too.", "Energies are from the Fermi level, and states are counted down to −12 eV, or −17 for V 3d. A shell may have gaps between its marks, so its centre is a mean and needn't be a level. Weight in a distant band can pull a mark far out, and the centre too.", "Densities of states are of both spins, and are converged to about 5%, except beside narrow peaks and in dips. Those at the Fermi level are averaged over about 0.1 eV, so beside a steep edge they take in its tail.", "The rest of the states lies in shells that aren't named, such as most elements' outer s, or in no orbital, as between the atoms. Most metals' empty p shells aren't projected on, so their neighbours' counts and shares take in part of that weight.", "These states are calculated without spin–orbit coupling, which would split Au 5d.", "The remaining notes are on the crystal's structure and ground state.", "r²SCAN can give a metal moments that are too large, or that the real one lacks, and can choose the wrong order."], "caution": "The crystal's structure or ground state is in some doubt; see the notes after the results.", "values": {"filled_shells": {"V 3d": {"electrons_per_atom": 3.8, "centre_eV": -1.5, "lower_mark_eV": -5.2, "upper_mark_eV": -0.2}, "Au 5d": {"electrons_per_atom": 9.7, "centre_eV": -4.73, "lower_mark_eV": -6.6, "upper_mark_eV": -2.7}}, "states_at_the_fermi_level_per_eV_per_atom": 0.41, "mean_states_per_eV_per_atom_in_ranges_from_the_fermi_level": {"−1.5 to 0 eV": 0.56, "−0.3 to 0 eV": 0.52, "0 to 0.3 eV": 0.42, "0 to 1.5 eV": 0.48}, "shares_at_the_fermi_level_percent": {"V 3d": 55, "Au 5d": 16, "the rest": 29}, "states_at_the_fermi_level_per_eV_per_atom_of_its_element": {"V 3d": 1.14, "Au 5d": 0.08}}, "structure": {"cell": {"a": 6.528, "c": 3.997}, "sites": [["V", "2a", 0, 0, 0], ["Au", "8h", 0.2052, 0.3971, 0]], "relaxed_in": "r²SCAN", "starting_structure": "a calculated one from the Materials Project"}, "ground_state": {"method": "r²SCAN", "program": "our DFT code", "energy_above_hull_meV_per_atom": 17, "magnetic_order": "antiferromagnetic"}, "notes_on_the_results": {"notes": ["Within 1.5 eV of the Fermi level the density of states, per eV and atom and averaged over about 0.1 eV, is highest (0.68) at −0.35 eV. Within 1.5 eV of the Fermi level it is lowest (0.40) at +1.35 eV.", "The remaining notes are on the crystal's structure and ground state.", "In its magnetic order, a distortion strains the crystal by up to 0.4%, which is averaged out in the structure that is given."]}, "run_times": {"this_property": ["Our DFT code, r²SCAN single point with density of states (10 atoms, 320 k-points, 1,960-point k-mesh for the density of states, spin-polarised): 2.5 min on 16 vCPUs (Intel Xeon)."]}}